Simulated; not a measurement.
{"formula": "In6MoO12", "space_group": "R-3", "property": "Raman spectrum", "method": {"name": "harmonic modes at Γ, from force constants, Born charges and Raman tensors by perturbation theory in r²SCAN, with Placzek's formula for a powder's areas at 532 nm and 300 K, off resonance", "program": "The DFT code, with our own scripts for the modes, their symmetries and their areas", "known_error": "In our tests on 40 insulators, half of 110 measured Raman lines were met within 1.4%, and nine in ten within 7%; the line of largest area was the one that is measured strongest in 8 of 10 crystals (whose spectra we took from memory), and no efficiency was set against a measured one."}, "notes": ["Strongest means of largest area. Widths aren't calculated, and a narrow line may stand taller.", "Only a few kinds of bond are examined in naming a mode's motion, so it may also stretch others.", "The remaining notes are on the crystal's structure and ground state.", "The gap in r²SCAN is typically 20 to 30% too narrow, by our tests."], "caution": "Some of these results are doubtful; see the notes after them.", "values": {"lines_allowed_by_symmetry": 18, "strongest_line_cm-1": 783, "strongest_line_percent_of_area": 39, "strongest_line_efficiency_1e-9_per_cm_per_sr": 780, "total_efficiency_1e-9_per_cm_per_sr": 2000, "lines": [{"frequency_cm-1": 96, "symmetry": "Eg", "area_percent_of_strongest": 10, "kinetic_energy_and_motion": "In 92%"}, {"frequency_cm-1": 121, "symmetry": "Ag", "area_percent_of_strongest": 25, "kinetic_energy_and_motion": "In 73%, O 27%"}, {"frequency_cm-1": 129, "symmetry": "Ag", "area_percent_of_strongest": 3, "kinetic_energy_and_motion": "In 98%"}, {"frequency_cm-1": 133, "symmetry": "Eg", "area_percent_of_strongest": 14, "kinetic_energy_and_motion": "In 86%"}, {"frequency_cm-1": 181, "symmetry": "Ag", "area_percent_of_strongest": 4, "kinetic_energy_and_motion": "In 88%"}, {"frequency_cm-1": 201, "symmetry": "Eg", "area_percent_of_strongest": 6, "kinetic_energy_and_motion": "O 55%, In 45%"}, {"frequency_cm-1": 227, "symmetry": "Ag", "area_percent_of_strongest": 2, "kinetic_energy_and_motion": "O 67%, In 33%"}, {"frequency_cm-1": 265, "symmetry": "Eg", "area_percent_of_strongest": 2, "kinetic_energy_and_motion": "In 62%, O 38%"}, {"frequency_cm-1": 338, "symmetry": "Eg", "area_percent_of_strongest": 6, "kinetic_energy_and_motion": "O 97%"}, {"frequency_cm-1": 341, "symmetry": "Ag", "area_percent_of_strongest": 38, "kinetic_energy_and_motion": "O 100%"}, {"frequency_cm-1": 409, "symmetry": "Eg", "area_percent_of_strongest": 10, "kinetic_energy_and_motion": "O 93%"}, {"frequency_cm-1": 450, "symmetry": "Eg", "area_percent_of_strongest": 3, "kinetic_energy_and_motion": "O 96%"}, {"frequency_cm-1": 453, "symmetry": "Ag", "area_percent_of_strongest": 16, "kinetic_energy_and_motion": "O 99%"}, {"frequency_cm-1": 488, "symmetry": "Ag", "area_percent_of_strongest": 8, "kinetic_energy_and_motion": "O 100%"}, {"frequency_cm-1": 551, "symmetry": "Eg", "area_percent_of_strongest": 5, "kinetic_energy_and_motion": "O 99%; stretches Mo–O"}, {"frequency_cm-1": 625, "symmetry": "Ag", "area_percent_of_strongest": 1, "kinetic_energy_and_motion": "O 94%"}, {"frequency_cm-1": 670, "symmetry": "Eg", "area_percent_of_strongest": 7, "kinetic_energy_and_motion": "O 98%"}, {"frequency_cm-1": 783, "symmetry": "Ag", "area_percent_of_strongest": 100, "kinetic_energy_and_motion": "O 100%; stretches Mo–O"}], "optical_modes_by_where_symmetry_allows_them": {"Raman": "9Ag + 9Eg", "infrared": "9Au + 9Eu"}, "mean_electronic_permittivity": 5.19}, "structure": {"cell": {"a": 9.508, "c": 8.951}, "sites": [["In", "18f", 0.0336, 0.2497, 0.6445], ["Mo", "3a", 0, 0, 0], ["O", "18f", 0.0172, 0.1768, 0.8814], ["O", "18f", 0.0195, 0.2187, 0.3946]], "relaxed_in": "r²SCAN", "starting_structure": "a calculated one from the Alexandria database"}, "ground_state": {"method": "r²SCAN", "program": "dft", "energy_above_hull_meV_per_atom": 32, "magnetic_order": "none"}, "notes_on_the_results": {"notes": ["In the vibration at 783 cm⁻¹, with the largest move of an atom taken as 0.1 Å, the first-order changes of length include +0.10 Å for Mo–O (1.92 Å long) and −0.08 to +0.01 Å for In–O (2.07 to 2.29 Å long, and changing most at 2.21).", "For the three strongest lines, the sites with at least 15% of the kinetic energy are: O1 (99%) in the Ag line at 783 cm⁻¹; O2 (79%) and O1 (21%) in the Ag line at 341 cm⁻¹; In (73%) and O1 (24%) in the Ag line at 121 cm⁻¹. An element's sites are numbered in the structure's order.", "With a least direct gap of only 2.77 eV in r²SCAN, the Raman strengths are rough, and in our test a gap of 1.2 eV gave ZnO the wrong strongest line. They grow fast as a gap narrows, so any error in the gap shows in them, and a laser of 2.33 eV that is near the real gap, or above it, gives other strengths, by resonance.", "In its harmonic spectrum, by frozen waves, a mode at Γ or on the zone's boundary is too soft, beside the calculation's noise, to be sure of its frequency or that it's real."]}, "run_times": {"this_property": ["r²SCAN DFPT Γ-point phonons, permittivity and Born charges with their ground state (19 atoms, 81 k-points, further k-points of its own for the field's response): 62 s on 16 vCPUs (AMD EPYC).", "r²SCAN DFPT Γ-point phonons with their ground state (19 atoms, 275 k-points): 84 s on 16 vCPUs (AMD EPYC).", "r²SCAN DFPT Raman tensors and χ⁽²⁾ with their ground state (19 atoms, 4×4×4 k-mesh, further k-points of its own for the field's response): 97 s on 16 vCPUs (AMD EPYC).", "Together these used 65 vCPU-minutes."]}}